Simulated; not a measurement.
{"formula": "Tl2CdGeBr6", "space_group": "R3", "property": "Bader charges", "method": {"name": "r²SCAN+rVV10, with Bader's analysis of the density", "program": "our DFT code", "known_error": "In our tests on over 100 crystals, our DFT code's and VASP's mean charges of an element differed by 0.01 e in the median, and by about 0.3 e at most, in perchlorates, where our DFT code's match a calculation with all the electrons."}, "notes": ["A Bader charge is not an oxidation state: in a salt it's usually smaller, and in an alloy it also counts how the atoms share the space.", "Our own script averages the atoms' charges, and gives any maximum of the density on a bond between two like atoms of a non-metal or metalloid to those atoms.", "The values leave out spin–orbit coupling.", "The remaining notes are on the crystal's structure and ground state.", "Without spin–orbit coupling, the gap in r²SCAN+rVV10 of a halide of Tl or Pb is typically about 10% too narrow."], "structure": {"cell": {"a": 7.702, "c": 18.269}, "sites": [["Tl", "3a", 0, 0, 0], ["Tl", "3a", 0, 0, 0.4978], ["Cd", "3a", 0, 0, 0.7359], ["Ge", "3a", 0, 0, 0.236], ["Br", "9b", 0.0938, 0.3364, 0.8156], ["Br", "9b", 0.095, 0.7573, 0.3157]], "relaxed_in": "r²SCAN+rVV10", "starting_structure": "a calculated one from the Alexandria database"}, "values": {"mean_charges_e": {"Tl": 0.73, "Cd": 1.08, "Ge": 1.04, "Br": -0.6}, "mean_basin_volumes_Å3": {"Tl": 33.6, "Cd": 16.8, "Ge": 16.9, "Br": 35.3}}, "ground_state": {"method": "r²SCAN+rVV10", "program": "our DFT code", "energy_above_hull_meV_per_atom": 53, "magnetic_order": "none"}, "run_times": {"this_property": ["Our DFT code, r²SCAN+rVV10 single point with Bader charges (10 atoms, 5×5×5 k-mesh): 55 s on 4 vCPUs (Intel Xeon)."]}}